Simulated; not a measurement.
{"formula": "YbP", "space_group": "Fm-3m", "property": "relaxed structure and ground state", "method": {"name": "LAK", "program": "VASP 6.6.1", "in_general": "The crystal is relaxed with density functional theory in VASP, a plane-wave PAW code, using LAK, a meta-GGA functional, with spin. DFT starts from a learned potential's guess (PET-MAD or PET-OMat) where that lies near the starting structure, and from the starting structure too where the guess goes far. A few collinear magnetic orders are tried wherever a moment survives, and the relaxation keeps the starting symmetry unless such an order lowers it. All this is at 0 K, for perfectly ordered crystals, without zero-point energy, spin–orbit coupling, a Hubbard U or long-range dispersion forces. VASP gives the energies, forces and stresses, and our own optimiser moves the atoms and the cell, with the stress corrected for the finite cutoff."}, "notes": ["Yb's 4f electrons are in the valence. Functionals often place such levels poorly, and we haven't tested LAK on them."], "caution": "Some of these results are doubtful; see the notes after them.", "values": {"volume_Å3_per_atom": 22.63, "density_g_per_cm3": 7.49, "formation_energy_eV_per_atom": -1.387, "band_gap_eV": 0.0, "magnetic_order": "antiferromagnetic", "net_spin_moment_μB_per_formula_unit": 0.0, "largest_atomic_spin_moment_μB": 0.67}, "structure": {"cell": {"a": 5.657}, "sites": [["Yb", "4a", 0, 0, 0], ["P", "4b", 0.5, 0.5, 0.5]], "relaxed_in": "LAK", "starting_structure": "a calculated one from the Materials Project", "before_relaxation": {"space_group": "Fm-3m", "cell": {"a": 5.8}, "sites": [["Yb", "4a", 0, 0, 0], ["P", "4b", 0.5, 0.5, 0.5]]}}, "notes_on_the_results": {"notes": ["Relaxed YbP: space group Fm-3m, 2 atoms in the primitive cell, 22.63 Å³ per atom, 7.49 g/cm³", "Neighbours: Yb has 6 P at 2.83 Å [YbP₆ octahedron]. P has 6 Yb at 2.83 Å.", "Formation energy: −1.387 eV per atom, from fcc Yb (space group Fm-3m) and black P (space group Cmce; measured enthalpies start from red P or else from white P, which lies higher).", "Magnetism: undecided, since the states that were compared may fill their orbitals differently. The results here are for the one that ends lowest, which is antiferromagnetic, with no net moment. Spins are opposed in 2/3 of the Yb–Yb pairs at 4.00 Å and in none at 5.66 Å. The spins form alternating (100) layers, 2.8 Å apart. The moments within atomic spheres, whose radii are about 0.4 of each atom's shortest bond and so grow with it, are Yb ±0.67 μB.", "This is the lowest state found from five collinear starts. On the structure to which parallel spins first relaxed, rougher runs with fewer k-points give the states these energies in meV per Yb, by the share of Yb–Yb pairs that are opposed: this order (2/3 at 4.01 Å and none at 5.67 Å), −115; 2/3 at 4.01 Å and 1/3 at 5.67 Å, −112; half at 4.01 Å and all at 5.67 Å, −41; parallel (0.5 μB on Yb), 0. With each relaxed and with the full k-points, this state lies 75 meV per Yb below parallel spins. The list leaves out the state without moments, which lies at +23.", "In our runs on such 4f spins, the parallel order and the best opposed one mostly lie within a few meV, so a difference this large probably comes from another filling of the 4f orbitals. It isn't counted as a coupling of the spins, and the order is in doubt.", "Parallel spins gain 32 meV per Yb by a distortion that changes the crystal's symmetry, to which an opposed order led, and the comparison allows for that. Much of that gain may come from another filling of the f orbitals, and not from the atoms' moves.", "This order strains the crystal by up to 0.5%, which is averaged out in the structure above.", "Band gap (LAK): none, so it is a metal. The density of states at the Fermi level, averaged over about 0.1 eV, is 1.87 per eV per atom."], "on_the_method": {"caveats": ["In our runs on such 4f spins, the parallel order and the best opposed one mostly lie within a few meV, so a difference this large probably comes from another filling of the 4f orbitals. It isn't counted as a coupling of the spins, and the order is in doubt."]}}, "run_times": {"this_calculation": ["VASP, LAK single point, 7 runs (light settings): from 58 s (2 atoms, 5×5×5 k-mesh, spin-polarised) to 33 min (4 atoms, 512 k-points, spin-polarised) on 4 vCPUs (AMD EPYC), summing to 2.0 h.", "The learned potential PET-OMat, finite-difference Hessian to precondition DFT's relaxation, 6 runs: from 8 s to 14 s (both of those: 4 atoms) on 4 vCPUs (AMD EPYC), summing to 63 s.", "VASP, LAK relaxation (2 atoms, 1,024 k-points, spin-polarised, 4 steps): 14 min on 4 vCPUs (AMD EPYC).", "VASP, LAK relaxation, 5 runs (spin-polarised): from 3.2 min (2 atoms, 13×13×13 k-mesh, 3 steps) to 67 min (4 atoms, 1,210 k-points, 10 steps) on 16 vCPUs, summing to 2.3 h.", "VASP, LAK single point with band energies, 2 runs (4 atoms, 1,210 k-points, bands at 144 k-points, spin-polarised): 4.4 to 12 min each on 16 vCPUs.", "Together these used 51 vCPU-hours."]}}